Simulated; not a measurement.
{"formula": "CoRu", "space_group": "Pmma", "property": "dilute substitutional solute", "of": {"solute": "Sr"}, "method": {"name": "r²SCAN supercell, relaxed in a fixed cell and corrected for its strain", "program": "dft", "known_error": "In pure non-magnetic metals, plain r²SCAN missed 22 measured heats of solution by 0.13 eV on average and up to 0.5, 32 changes of volume by 0.6 Å³ and up to 3.8, with transition metals' the worst, and 18 bindings with a vacancy by 0.07 eV and up to 0.2, and all three heats at saturation were 0.3 to 0.7 eV too high; no compound was checked; no magnet was checked in this functional."}, "notes": ["One atom of Sr took the place of one of Ru or Co in an antiferromagnetic supercell of 64 atoms that repeats every 9.8 Å, and the atoms were relaxed in the fixed cell. Each of two unlike sites was calculated.", "No site between the atoms was calculated. Each relaxation kept its starting symmetry, so a lower form with less would have been missed. Zero-point motion and the entropy of vibrations are left out.", "The remaining notes are on the crystal's structure and ground state.", "r²SCAN puts the magnetic metals Cr, Fe and Co too low in energy beside many of their compounds, so one that has been made can seem unstable, most of all where that element is among its competing phases.", "r²SCAN can give a metal moments that are too large, or that the real one lacks, and can choose the wrong order."], "structure": {"cell": {"a": 4.134, "b": 2.654, "c": 4.422}, "sites": [["Co", "2e", 0.25, 0, 0.1644], ["Ru", "2f", 0.25, 0.5, 0.6747]], "relaxed_in": "r²SCAN", "starting_structure": "an ordered model of a disordered alloy, made by putting other elements into a structure from the Materials Project or the Crystallography Open Database and relaxing it with the learned potential PET-OMat"}, "values": {"replaces": "Ru", "heat_of_solution_from_its_element_eV": 3.74, "chemical_potential_of_the_replaced_atom_for_that_heat_from_its_element_eV": 0.0, "heat_of_solution_at_saturation_eV": 3.74, "change_of_volume_Å3_per_solute_atom": 13.6}, "ground_state": {"method": "r²SCAN", "program": "dft", "energy_above_hull_meV_per_atom": 183, "magnetic_order": "antiferromagnetic"}, "notes_on_the_results": {"notes": ["Its heat of solution on Ru is 3.74 eV, counted from fcc Sr (space group Fm-3m, ferromagnetic in r²SCAN, unlike the real metal; the moments lower it by about 8 meV per atom). That is for the growth of the host that favours the solute most, with a chemical potential, counted from the element at 0 K, of 0.00 eV for Ru, in equilibrium with elemental Co. It would be 4.83 eV on Co, in the growth that favours each. None of the compounds of Sr that were calculated would form first in that growth, so the heat at saturation is the same. The higher that is, the less dissolves. The host lies 183 meV per atom above its competing phases, which set the chemical potentials. Its own atoms' are on average that much higher, and one element's may be several times that, which would shift the heats.", "Relaxing moves the nearest atoms: 8 Co by 0.14 Å outwards on average; 4 Ru by 0.13 Å outwards on average. By the cell's stress and the host's bulk modulus, each atom of Sr would swell the crystal by 13.6 Å³, or 112% of a mean atom's volume. For the fixed cell's strain, 0.12 eV has been taken off its energy there. For so large a misfit, larger cells changed the heats by up to 0.2 eV in our tests. The Sr itself has next to no moment. The cell has a net moment of 1.38 μB."]}, "run_times": {"this_property": ["Choice of a supercell: 3 s on 16 vCPUs (AMD EPYC).", "r²SCAN single point, 3 runs (8 atoms, 1,728 k-points, spin-polarised): 17 to 21 s each on 16 vCPUs (AMD EPYC), summing to 58 s.", "r²SCAN single point, 2 runs (64 atoms, 6×6×6 k-mesh, spin-polarised): 5.5 to 6.2 min each on 32 vCPUs (AMD EPYC).", "r²SCAN relaxation in a fixed cell, 4 runs (64 atoms, 3×3×3 k-mesh, spin-polarised): from 2.8 min (4 steps) to 3.9 min (6 steps) on 16 vCPUs (AMD EPYC), summing to 13 min.", "Together these used 10 vCPU-hours.", "Its runs, timed or not, include those on the perfect crystal, but not any shared ones behind its elements' energies and its competing phases."]}}